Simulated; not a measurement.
{"formula": "Re2O7", "space_group": "P2_12_12_1", "property": "relaxed structure and ground state", "method": {"name": "LDA", "program": "dft", "in_general": "The crystal is relaxed with density functional theory in a plane-wave PAW code, using LDA, the local density approximation, with spin. DFT starts from a learned potential's guess (PET-MAD or PET-OMat) where that lies near the starting structure, and from the starting structure too where the guess goes far. A few collinear magnetic orders are tried wherever a moment survives, and the relaxation keeps the starting symmetry unless such an order lowers it. All this is at 0 K, for perfectly ordered crystals, without zero-point energy, spin–orbit coupling, a Hubbard U or long-range dispersion forces.", "caveats": ["Its PAW files were made for PBE, and in tests two programs' LDA formation energies typically differed by 0.01 eV per atom, and by 0.02 in oxides."]}, "structure": {"cell": {"a": 5.223, "b": 12.036, "c": 15.013}, "sites": [["Re", "4a", 0.0913, 0.2374, 0.1318], ["Re", "4a", 0.0897, 0.4852, 0.8755], ["Re", "4a", 0.1481, 0.0307, 0.8552], ["Re", "4a", 0.1474, 0.78, 0.1358], ["O", "4a", 0.0392, 0.2551, 0.2679], ["O", "4a", 0.0393, 0.5063, 0.7411], ["O", "4a", 0.0423, 0.2167, 0.0218], ["O", "4a", 0.0324, 0.454, 0.9837], ["O", "4a", 0.0198, 0.7265, 0.0414], ["O", "4a", 0.0236, 0.9809, 0.9514], ["O", "4a", 0.082, 0.2932, 0.6552], ["O", "4a", 0.0826, 0.0435, 0.3364], ["O", "4a", 0.2302, 0.0816, 0.6265], ["O", "4a", 0.2293, 0.8311, 0.3617], ["O", "4a", 0.2226, 0.3982, 0.3822], ["O", "4a", 0.1785, 0.6149, 0.3467], ["O", "4a", 0.1793, 0.8653, 0.6559], ["O", "4a", 0.28, 0.3538, 0.1315]], "relaxed_in": "LDA", "starting_structure": "a measured one from the Crystallography Open Database", "before_relaxation": {"space_group": "P2_12_12_1", "cell": {"a": 5.448, "b": 12.508, "c": 15.196}, "sites": [["Re", "4a", 0.0629, 0.2326, 0.1363], ["Re", "4a", 0.0656, 0.4749, 0.8697], ["Re", "4a", 0.1745, 0.0262, 0.8573], ["Re", "4a", 0.192, 0.7803, 0.1365], ["O", "4a", 0.011, 0.2522, 0.2725], ["O", "4a", 0.013, 0.5006, 0.7349], ["O", "4a", 0.017, 0.2157, 0.0273], ["O", "4a", 0.019, 0.4482, 0.9747], ["O", "4a", 0.033, 0.7372, 0.0437], ["O", "4a", 0.037, 0.9853, 0.9504], ["O", "4a", 0.042, 0.2904, 0.65], ["O", "4a", 0.079, 0.052, 0.3421], ["O", "4a", 0.217, 0.0837, 0.6313], ["O", "4a", 0.231, 0.8386, 0.3622], ["O", "4a", 0.234, 0.4191, 0.3822], ["O", "4a", 0.238, 0.6261, 0.3375], ["O", "4a", 0.245, 0.8753, 0.6628], ["O", "4a", 0.25, 0.3394, 0.1359]]}}, "values": {"volume_Å3_per_atom": 13.11, "density_g_per_cm3": 6.82, "formation_energy_eV_per_atom": -1.763, "band_gap_eV": 2.41, "least_direct_gap_eV": 2.44, "magnetic_order": "none"}, "measured": ["Measured at an unlisted temperature: a = 5.448 Å, b = 12.508 Å and c = 15.196 Å (Krebs et al., Inorganic Chemistry 8, 436, 1969; COD 4343785). The relaxed volume is 8.9% smaller. In the measured cell, the relaxed fractional coordinates put the farthest atom 0.39 Å from its measured place."], "notes_on_the_results": {"notes": ["Relaxed Re₂O₇: space group P2_12_12_1, 72 atoms in the primitive cell, 13.11 Å³ per atom, 6.82 g/cm³", "Neighbours: Re1 and Re2 have 6 O (3 at 1.69 to 1.76 and 3 at 2.02 to 2.07 Å) [ReO₆ octahedron, uneven bonds, angles 77 to 103°]. Re3 and Re4 have 5 O (4 at 1.69 to 1.79 and 1 at 2.38 to 2.41 Å) [ReO₄ tetrahedron, angles 102 to 115°]. O1, O2, O9, O10, O12 and O13 have 2 Re (1 at 1.76 to 1.79 and 1 at 2.02 to 2.07 Å) (145 to 157° apart). O3, O4, O5, O6, O7 and O8 have 1 Re at 1.69 Å. O11 and O14 have 2 Re (1 at 1.71 and 1 at 2.38 to 2.41 Å) (159 to 160° apart). The shortest Re–Re distance is 3.63 Å.", "The strongest bonds, judged by their lengths, form layers, and the shortest contact between those is O–O at 2.74 Å.", "Formation energy: −1.763 eV per atom, from hcp Re (space group P6_3/mmc) and O₂ molecules.", "Magnetism: no moments survive from a start with parallel spins.", "Band gap (LDA): 2.41 eV, indirect, from the zone-boundary point k = (0.5, 0.5, 0) to the zone-boundary point k = (0, 0.5, 0). The least direct gap is 2.44 eV, at Γ. Here k is in the reciprocal axes of the conventional cell."]}, "run_times": {"this_calculation": ["The learned potential PET-MAD, first guess at the structure, which DFT may not use (72 atoms): 17 s on 4 vCPUs (Intel Xeon).", "LDA single point (72 atoms, 12 k-points, spin-polarised): 30 s on 16 vCPUs (AMD EPYC).", "LDA relaxation, 2 runs (72 atoms): 81 s (63 k-points, 2 steps) and 1.7 min (12 k-points, 13 steps) on 16 vCPUs.", "LDA single point with band energies, 2 runs (72 atoms, 12 k-points): 59 s (bands at 35 k-points) and 88 s (bands at 58 k-points) on 16 vCPUs (AMD EPYC).", "Together these used 97 vCPU-minutes."]}}